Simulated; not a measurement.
{"material": "amorphous Ba₀.₇Si₀.₃O₁.₃ on 4H-SiC", "family": "amorphous insulators on GaN and silicon carbide", "design": {"channel": "4H-SiC", "host": "Ba", "guest": "Si", "share": 0.3, "nitrogen": 0}, "what": "one periodic stack of amorphous Ba₀.₇Si₀.₃O₁.₃ and 4H-SiC(0001), with two interfaces", "formula": "Ba28C120H24O64Si132", "method": "Quenched from the melt with the learned potential PET-MAD, and partly relaxed in r²SCAN with the channel's inner planes held. The barriers use this stack's line-up, HSE06 edges for the channel, and dielectric-dependent PBE0 edges for the vibrating glass. The channel is two mirrored halves, whose backs are capped with hydrogen and face each other across a gap.", "check_against_measurements": {"summary": "Barriers for holes were compared with 18 photoemission values from three groups, mostly of simple oxides on GaN. A change of insulator within one group's values was 0.63 eV off, against 1.03 eV for predicting no change, but among the metal oxides alone it was hardly better than predicting no change. Barriers for electrons failed the same check (1.6 eV off, no better than no change), and oxynitrides, the interface's own dipole and the other properties are unchecked.", "properties": {"barrier for holes": {"bar": "missed, with an error in a change of 0.63 eV, where 0.5 was allowed and predicting no change gives 1.03", "least_change_taken_as_resolved": "0.65 eV"}}, "failed": {"barrier for electrons": "an error in a change of 1.63 eV, against a bar of 0.50 and 1.60 for predicting no change"}}, "known_limit": "Against 12 measured cases on GaN and SiC, ten of this method's conduction edges were within about 0.8 eV, as often high as low. MgO's was about 3 eV too low, and that of an oxide of Al and Ti 1.5 eV too high. So a change in the barrier for electrons between insulators was no better than predicting none.", "caveats": ["By our own rule, a cell is partly crystallised if its cations' strongest Bragg peak is over half a perfect crystal's. Glassy ones have 0.15 to 0.4 of it, and some lie between.", "The hybrid's gaps of these glasses can miss those of real films by about 2 eV either way. Silica's is 9.9 eV against a measured 8.9 (Afanas'ev and Stesmans, 2000), and MgO's barriers on GaN are 2.3 eV for holes and 0.1 for electrons, against a measured 1.2 and 2.8 (Supardan and colleagues, 2019)."], "quench_ps": 13.8, "partly_crystallised": false, "strongest_bragg_peak_of_the_cations": 0.221, "barriers_ev": {"electrons": 0.454, "holes": 1.891}, "r2scan_gap_at_one_k_point_ev": 1.487, "largest_force_left_ev_angstrom": 0.293, "structure_from_learned_potential": {"lattice_angstrom": [[9.228, 5.328, 0.0], [-9.228, 5.328, 0.0], [0.0, 0.0, 49.723]], "sites_fractional": [["Si", 0.0104, 0.5025, 0.5512], ["Si", 0.1709, 0.838, 0.5521], ["Si", 0.9977, 0.9989, 0.5502], ["Si", 0.162, 0.3309, 0.5503], ["Si", 0.3344, 0.6679, 0.5407], ["Si", 0.3306, 0.167, 0.5493], ["Si", 0.4985, 0.4989, 0.5539], ["Si", 0.6673, 0.8297, 0.5532], ["Si", 0.501, 0.0035, 0.554], ["Si", 0.6668, 0.3339, 0.5537], ["Si", 0.8375, 0.6656, 0.5546], ["Si", 0.8338, 0.1705, 0.5532], ["C", 0.169, 0.672, 0.5369], ["C", 0.3361, 0.0022, 0.5388], ["C", 0.1639, 0.1666, 0.5371], ["C", 0.3316, 0.4978, 0.5387], ["C", 0.5029, 0.836, 0.5392], ["C", 0.4998, 0.3347, 0.5393], ["C", 0.6677, 0.664, 0.5402], ["C", 0.8309, 0.9997, 0.5395], ["C", 0.6661, 0.167, 0.5397], ["C", 0.8378, 0.5002, 0.5403], ["C", 0.001, 0.8331, 0.5394], ["C", 0.9998, 0.3326, 0.538], ["Si", 0.1655, 0.6677, 0.4992], ["Si", 0.3343, 0.0008, 0.5008], ["Si", 0.1655, 0.1662, 0.4999], ["Si", 0.3331, 0.4982, 0.4998], ["Si", 0.5022, 0.8357, 0.5001], ["Si", 0.5011, 0.3341, 0.5011], ["Si", 0.6677, 0.6659, 0.5017], ["Si", 0.8328, 0.9998, 0.5012], ["Si", 0.6664, 0.1672, 0.5016], ["Si", 0.8334, 0.4996, 0.5017], ["Si", 0.9996, 0.833, 0.5011], ["Si", 0.9988, 0.3323, 0.5005], ["C", 0.1667, 0.5, 0.4879], ["C", 0.3333, 0.8333, 0.4879], ["C", 0.1667, 1.0, 0.4879], ["C", 0.3333, 0.3333, 0.4879], ["C", 0.5, 0.6667, 0.4879], ["C", 0.5, 0.1667, 0.4879], ["C", 0.6667, 0.5, 0.4879], ["C", 0.8333, 0.8333, 0.4879], ["C", 0.6667, 1.0, 0.4879], ["C", 0.8333, 0.3333, 0.4879], ["C", 0.0, 0.6667, 0.4879], ["C", 0.0, 0.1667, 0.4879], ["Si", 0.1667, 0.5, 0.4499], ["Si", 0.3333, 0.8333, 0.4499], ["Si", 0.1667, 1.0, 0.4499], ["Si", 0.3333, 0.3333, 0.4499], ["Si", 0.5, 0.6667, 0.4499], ["Si", 0.5, 0.1667, 0.4499], ["Si", 0.6667, 0.5, 0.4499], ["Si", 0.8333, 0.8333, 0.4499], ["Si", 0.6667, 1.0, 0.4499], ["Si", 0.8333, 0.3333, 0.4499], ["Si", 0.0, 0.6667, 0.4499], ["Si", 0.0, 0.1667, 0.4499], ["C", 0.1667, 0.6667, 0.4372], ["C", 0.3333, 0.0, 0.4372], ["C", 0.1667, 0.1667, 0.4372], ["C", 0.3333, 0.5, 0.4372], ["C", 0.5, 0.8333, 0.4372], ["C", 0.5, 0.3333, 0.4372], ["C", 0.6667, 0.6667, 0.4372], ["C", 0.8333, 0.0, 0.4372], ["C", 0.6667, 0.1667, 0.4372], ["C", 0.8333, 0.5, 0.4372], ["C", 0.0, 0.8333, 0.4372], ["C", 0.0, 0.3333, 0.4372], ["Si", 0.1667, 0.6667, 0.3992], ["Si", 0.3333, 0.0, 0.3992], ["Si", 0.1667, 0.1667, 0.3992], ["Si", 0.3333, 0.5, 0.3992], ["Si", 0.5, 0.8333, 0.3992], ["Si", 0.5, 0.3333, 0.3992], ["Si", 0.6667, 0.6667, 0.3992], ["Si", 0.8333, 0.0, 0.3992], ["Si", 0.6667, 0.1667, 0.3992], ["Si", 0.8333, 0.5, 0.3992], ["Si", 0.0, 0.8333, 0.3992], ["Si", 0.0, 0.3333, 0.3992], ["C", 1.0, 0.5, 0.3867], ["C", 0.1667, 0.8333, 0.3867], ["C", 0.0, 0.0, 0.3867], ["C", 0.1667, 0.3333, 0.3867], ["C", 0.3333, 0.6667, 0.3867], ["C", 0.3333, 0.1667, 0.3867], ["C", 0.5, 0.5, 0.3867], ["C", 0.6667, 0.8333, 0.3867], ["C", 0.5, 1.0, 0.3867], ["C", 0.6667, 0.3333, 0.3867], ["C", 0.8333, 0.6667, 0.3867], ["C", 0.8333, 0.1667, 0.3867], ["Si", 1.0, 0.5, 0.3486], ["Si", 0.1667, 0.8333, 0.3486], ["Si", 0.0, 0.0, 0.3486], ["Si", 0.1667, 0.3333, 0.3486], ["Si", 0.3333, 0.6667, 0.3486], ["Si", 0.3333, 0.1667, 0.3486], ["Si", 0.5, 0.5, 0.3486], ["Si", 0.6667, 0.8333, 0.3486], ["Si", 0.5, 1.0, 0.3486], ["Si", 0.6667, 0.3333, 0.3486], ["Si", 0.8333, 0.6667, 0.3486], ["Si", 0.8333, 0.1667, 0.3486], ["C", 0.1667, 0.6667, 0.3359], ["C", 0.3333, 0.0, 0.3359], ["C", 0.1667, 0.1667, 0.3359], ["C", 0.3333, 0.5, 0.3359], ["C", 0.5, 0.8333, 0.3359], ["C", 0.5, 0.3333, 0.3359], ["C", 0.6667, 0.6667, 0.3359], ["C", 0.8333, 0.0, 0.3359], ["C", 0.6667, 0.1667, 0.3359], ["C", 0.8333, 0.5, 0.3359], ["C", 0.0, 0.8333, 0.3359], ["C", 0.0, 0.3333, 0.3359], ["H", 0.1667, 0.6667, 0.3144], ["H", 0.3333, 0.0, 0.3144], ["H", 0.1667, 0.1667, 0.3144], ["H", 0.3333, 0.5, 0.3144], ["H", 0.5, 0.8333, 0.3144], ["H", 0.5, 0.3333, 0.3144], ["H", 0.6667, 0.6667, 0.3144], ["H", 0.8333, 0.0, 0.3144], ["H", 0.6667, 0.1667, 0.3144], ["H", 0.8333, 0.5, 0.3144], ["H", 0.0, 0.8333, 0.3144], ["H", 0.0, 0.3333, 0.3144], ["Si", 0.9983, 0.5018, 0.9986], ["Si", 0.1689, 0.8349, 0.9989], ["Si", 1.0, 0.9957, 0.9981], ["Si", 0.1645, 0.334, 0.9979], ["Si", 0.3364, 0.6728, 0.0024], ["Si", 0.3324, 0.1681, 0.0092], ["Si", 0.4965, 0.5042, 0.9975], ["Si", 0.668, 0.8366, 0.0003], ["Si", 0.5048, 0.0042, 0.0013], ["Si", 0.6606, 0.3306, 1.0], ["Si", 0.8292, 0.6632, 0.997], ["Si", 0.8328, 0.1716, 0.9984], ["C", 0.1666, 0.6687, 0.0126], ["C", 0.3357, 0.0016, 0.0131], ["C", 0.1636, 0.1663, 0.0122], ["C", 0.3308, 0.5005, 0.0119], ["C", 0.5034, 0.8379, 0.0143], ["C", 0.4977, 0.3382, 0.0132], ["C", 0.6649, 0.6673, 0.0113], ["C", 0.836, 0.003, 0.0114], ["C", 0.6673, 0.1688, 0.0132], ["C", 0.8295, 0.4987, 0.0118], ["C", 0.999, 0.8308, 0.0115], ["C", 0.0004, 0.335, 0.0118], ["Si", 0.1656, 0.6663, 0.0504], ["Si", 0.3337, 0.9991, 0.0516], ["Si", 0.1647, 0.1666, 0.0512], ["Si", 0.3327, 0.5, 0.0502], ["Si", 0.5013, 0.8342, 0.0514], ["Si", 0.5009, 0.3358, 0.0514], ["Si", 0.6665, 0.6668, 0.0498], ["Si", 0.8337, 0.0003, 0.0499], ["Si", 0.6678, 0.1673, 0.0507], ["Si", 0.8332, 0.5001, 0.0498], ["Si", 0.9988, 0.8318, 0.0497], ["Si", 0.0001, 0.3341, 0.0499], ["C", 0.1667, 0.5, 0.0632], ["C", 0.3333, 0.8333, 0.0632], ["C", 0.1667, 1.0, 0.0632], ["C", 0.3333, 0.3333, 0.0632], ["C", 0.5, 0.6667, 0.0632], ["C", 0.5, 0.1667, 0.0632], ["C", 0.6667, 0.5, 0.0632], ["C", 0.8333, 0.8333, 0.0632], ["C", 0.6667, 1.0, 0.0632], ["C", 0.8333, 0.3333, 0.0632], ["C", 0.0, 0.6667, 0.0632], ["C", 0.0, 0.1667, 0.0632], ["Si", 0.1667, 0.5, 0.1013], ["Si", 0.3333, 0.8333, 0.1013], ["Si", 0.1667, 1.0, 0.1013], ["Si", 0.3333, 0.3333, 0.1013], ["Si", 0.5, 0.6667, 0.1013], ["Si", 0.5, 0.1667, 0.1013], ["Si", 0.6667, 0.5, 0.1013], ["Si", 0.8333, 0.8333, 0.1013], ["Si", 0.6667, 1.0, 0.1013], ["Si", 0.8333, 0.3333, 0.1013], ["Si", 0.0, 0.6667, 0.1013], ["Si", 0.0, 0.1667, 0.1013], ["C", 0.1667, 0.6667, 0.114], ["C", 0.3333, 0.0, 0.114], ["C", 0.1667, 0.1667, 0.114], ["C", 0.3333, 0.5, 0.114], ["C", 0.5, 0.8333, 0.114], ["C", 0.5, 0.3333, 0.114], ["C", 0.6667, 0.6667, 0.114], ["C", 0.8333, 0.0, 0.114], ["C", 0.6667, 0.1667, 0.114], ["C", 0.8333, 0.5, 0.114], ["C", 0.0, 0.8333, 0.114], ["C", 0.0, 0.3333, 0.114], ["Si", 0.1667, 0.6667, 0.1519], ["Si", 0.3333, 0.0, 0.1519], ["Si", 0.1667, 0.1667, 0.1519], ["Si", 0.3333, 0.5, 0.1519], ["Si", 0.5, 0.8333, 0.1519], ["Si", 0.5, 0.3333, 0.1519], ["Si", 0.6667, 0.6667, 0.1519], ["Si", 0.8333, 0.0, 0.1519], ["Si", 0.6667, 0.1667, 0.1519], ["Si", 0.8333, 0.5, 0.1519], ["Si", 0.0, 0.8333, 0.1519], ["Si", 0.0, 0.3333, 0.1519], ["C", 1.0, 0.5, 0.1645], ["C", 0.1667, 0.8333, 0.1645], ["C", 0.0, 0.0, 0.1645], ["C", 0.1667, 0.3333, 0.1645], ["C", 0.3333, 0.6667, 0.1645], ["C", 0.3333, 0.1667, 0.1645], ["C", 0.5, 0.5, 0.1645], ["C", 0.6667, 0.8333, 0.1645], ["C", 0.5, 1.0, 0.1645], ["C", 0.6667, 0.3333, 0.1645], ["C", 0.8333, 0.6667, 0.1645], ["C", 0.8333, 0.1667, 0.1645], ["Si", 1.0, 0.5, 0.2026], ["Si", 0.1667, 0.8333, 0.2026], ["Si", 0.0, 0.0, 0.2026], ["Si", 0.1667, 0.3333, 0.2026], ["Si", 0.3333, 0.6667, 0.2026], ["Si", 0.3333, 0.1667, 0.2026], ["Si", 0.5, 0.5, 0.2026], ["Si", 0.6667, 0.8333, 0.2026], ["Si", 0.5, 1.0, 0.2026], ["Si", 0.6667, 0.3333, 0.2026], ["Si", 0.8333, 0.6667, 0.2026], ["Si", 0.8333, 0.1667, 0.2026], ["C", 0.1667, 0.6667, 0.2152], ["C", 0.3333, 0.0, 0.2152], ["C", 0.1667, 0.1667, 0.2152], ["C", 0.3333, 0.5, 0.2152], ["C", 0.5, 0.8333, 0.2152], ["C", 0.5, 0.3333, 0.2152], ["C", 0.6667, 0.6667, 0.2152], ["C", 0.8333, 0.0, 0.2152], ["C", 0.6667, 0.1667, 0.2152], ["C", 0.8333, 0.5, 0.2152], ["C", 0.0, 0.8333, 0.2152], ["C", 0.0, 0.3333, 0.2152], ["H", 0.1667, 0.6667, 0.2368], ["H", 0.3333, 0.0, 0.2368], ["H", 0.1667, 0.1667, 0.2368], ["H", 0.3333, 0.5, 0.2368], ["H", 0.5, 0.8333, 0.2368], ["H", 0.5, 0.3333, 0.2368], ["H", 0.6667, 0.6667, 0.2368], ["H", 0.8333, 0.0, 0.2368], ["H", 0.6667, 0.1667, 0.2368], ["H", 0.8333, 0.5, 0.2368], ["H", 0.0, 0.8333, 0.2368], ["H", 0.0, 0.3333, 0.2368], ["O", 0.9483, 0.7641, 0.7634], ["O", 0.8224, 0.6591, 0.9646], ["Ba", 0.5089, 0.0436, 0.8162], ["Ba", 0.7421, 0.9044, 0.7635], ["Ba", 0.2659, 0.0912, 0.7014], ["O", 0.6222, 0.3065, 0.9686], ["O", 0.0768, 0.8378, 0.6811], ["Ba", 0.7938, 0.3174, 0.7668], ["O", 0.1826, 0.8343, 0.5842], ["O", 0.4844, 0.4946, 0.9652], ["O", 0.1413, 0.5601, 0.8641], ["O", 0.5747, 0.3881, 0.9092], ["O", 0.8428, 0.2996, 0.666], ["O", 0.4382, 0.0891, 0.6669], ["O", 0.8151, 0.6153, 0.67], ["O", 0.1227, 0.252, 0.6974], ["Ba", 0.6908, 0.0035, 0.6194], ["O", 0.1622, 0.3203, 0.9653], ["O", 0.3414, 0.539, 0.891], ["O", 0.6312, 0.9897, 0.7195], ["Ba", 0.7884, 0.3734, 0.9314], ["O", 0.6356, 0.9382, 0.8495], ["O", 0.3525, 0.0472, 0.8576], ["Ba", 0.0199, 0.5445, 0.6879], ["O", 0.6404, 0.301, 0.8039], ["O", 0.1463, 0.3772, 0.745], ["O", 0.7384, 0.8417, 0.8125], ["Si", 0.6296, 0.7901, 0.8385], ["O", 0.0017, 0.234, 0.7887], ["O", 0.4872, 0.4627, 0.818], ["Ba", 0.4942, 0.3843, 0.7694], ["Si", 0.1994, 0.4466, 0.8726], ["Si", 0.1907, 0.9311, 0.8473], ["Ba", 0.8839, 0.4207, 0.6164], ["Si", 0.8287, 0.6717, 0.7404], ["Ba", 0.2422, 0.4072, 0.6494], ["Ba", 0.3968, 0.251, 0.9431], ["O", 0.0649, 0.9727, 0.8453], ["O", 0.0004, 0.5081, 0.9663], ["O", 0.8796, 0.5461, 0.8581], ["O", 0.2823, 0.4697, 0.7916], ["O", 0.8547, 0.7828, 0.7137], ["O", 0.843, 0.1849, 0.5854], ["Si", 0.5137, 0.0153, 0.7369], ["Si", 0.5048, 0.8474, 0.9558], ["O", 0.8555, 0.879, 0.6644], ["O", 0.2723, 0.537, 0.7004], ["Ba", 0.3989, 0.8207, 0.8771], ["O", 0.2022, 0.8608, 0.8188], ["O", 0.3655, 0.7033, 0.9697], ["O", 0.6658, 0.7017, 0.8605], ["Ba", 0.9565, 0.1324, 0.9334], ["Si", 0.3686, 0.5098, 0.8207], ["Ba", 0.6464, 0.6348, 0.6224], ["Ba", 0.6003, 0.6308, 0.9157], ["O", 0.3754, 0.3766, 0.7226], ["O", 0.0141, 0.0179, 0.5839], ["O", 0.2979, 0.1593, 0.5821], ["Si", 0.1188, 0.3927, 0.7773], ["O", 0.3459, 0.9088, 0.7274], ["Si", 0.1574, 0.1651, 0.595], ["O", 0.1274, 0.7944, 0.8708], ["O", 0.6601, 0.3344, 0.586], ["O", 0.6695, 0.6411, 0.7507], ["Ba", 0.6365, 0.3305, 0.6881], ["O", 0.0614, 0.518, 0.582], ["O", 0.4502, 0.6845, 0.8286], ["O", 0.6495, 0.8435, 0.9668], ["O", 0.6566, 0.8251, 0.5855], ["O", 0.5054, 0.9895, 0.9682], ["Ba", 0.0469, 0.8397, 0.6234], ["O", 0.0595, 0.5043, 0.7795], ["O", 0.1709, 0.1573, 0.6267], ["O", 0.1958, 0.8531, 0.9672], ["Ba", 0.3138, 0.7022, 0.6034], ["O", 0.1428, 0.6338, 0.6425], ["Ba", 0.5557, 0.6282, 0.6927], ["Ba", 0.3621, 0.8319, 0.676], ["O", 0.0119, 0.5872, 0.9065], ["O", 0.8249, 0.1785, 0.9661], ["Ba", 0.8542, 0.0965, 0.6881], ["Ba", 0.0237, 0.8005, 0.9338], ["Si", 0.9044, 0.7807, 0.6816], ["O", 0.2428, 0.408, 0.843], ["O", 0.1619, 0.3112, 0.5837], ["Ba", 0.962, 0.1305, 0.838], ["O", 0.5354, 0.9766, 0.7683], ["O", 0.477, 0.421, 0.6577], ["O", 0.0117, 0.9984, 0.9656], ["O", 0.8257, 0.5251, 0.7308], ["Ba", 0.8877, 0.711, 0.8181], ["Ba", 0.1985, 0.535, 0.935], ["Ba", 0.4603, 0.2166, 0.6227], ["O", 0.4973, 0.9923, 0.5865], ["Ba", 0.1987, 0.7689, 0.7701], ["O", 0.849, 0.6706, 0.5872], ["Ba", 0.5896, 0.3835, 0.8557], ["Si", 0.2315, 0.3875, 0.7167], ["O", 0.4748, 0.4925, 0.5858], ["Si", 0.0277, 0.6137, 0.8744], ["O", 0.0732, 0.3022, 0.8868], ["O", 0.4885, 0.8246, 0.9243], ["O", 0.4986, 0.7467, 0.6463], ["O", 0.5469, 0.1835, 0.735]]}, "structure_after_r2scan": {"lattice_angstrom": [[9.228, 5.328, 0.0], [-9.228, 5.328, 0.0], [0.0, 0.0, 49.723]], "sites_fractional": [["Si", 0.0081, 0.5012, 0.5514], ["Si", 0.1712, 0.8361, 0.5519], ["Si", 0.9974, 0.9976, 0.5498], ["Si", 0.1614, 0.3294, 0.5504], ["Si", 0.3338, 0.6671, 0.5414], ["Si", 0.3305, 0.1659, 0.5489], ["Si", 0.4977, 0.4979, 0.5533], ["Si", 0.6662, 0.8284, 0.5531], ["Si", 0.5003, 0.0023, 0.5535], ["Si", 0.6679, 0.3341, 0.5536], ["Si", 0.8368, 0.6655, 0.5539], ["Si", 0.8332, 0.1686, 0.5533], ["C", 0.1681, 0.6698, 0.537], ["C", 0.3354, 0.0013, 0.5386], ["C", 0.1639, 0.1658, 0.5371], ["C", 0.3308, 0.497, 0.5387], ["C", 0.5022, 0.835, 0.539], ["C", 0.5, 0.3336, 0.5393], ["C", 0.6671, 0.6635, 0.54], ["C", 0.8306, 0.9985, 0.5396], ["C", 0.6664, 0.1666, 0.5398], ["C", 0.8371, 0.5001, 0.54], ["C", 0.0013, 0.8324, 0.5393], ["C", 0.9992, 0.3317, 0.5383], ["Si", 0.1657, 0.6674, 0.4993], ["Si", 0.3342, 0.0006, 0.5008], ["Si", 0.1653, 0.1661, 0.4999], ["Si", 0.3327, 0.4982, 0.4997], ["Si", 0.5017, 0.8352, 0.5001], ["Si", 0.5013, 0.3339, 0.5012], ["Si", 0.6676, 0.6658, 0.5017], ["Si", 0.8326, 0.9994, 0.5013], ["Si", 0.6665, 0.1671, 0.5016], ["Si", 0.8335, 0.4994, 0.5016], ["Si", 1.0, 0.8329, 0.5011], ["Si", 0.9987, 0.332, 0.5007], ["C", 0.1667, 0.5, 0.4879], ["C", 0.3333, 0.8333, 0.4879], ["C", 0.1667, 1.0, 0.4879], ["C", 0.3333, 0.3333, 0.4879], ["C", 0.5, 0.6667, 0.4879], ["C", 0.5, 0.1667, 0.4879], ["C", 0.6667, 0.5, 0.4879], ["C", 0.8333, 0.8333, 0.4879], ["C", 0.6667, 1.0, 0.4879], ["C", 0.8333, 0.3333, 0.4879], ["C", 0.0, 0.6667, 0.4879], ["C", 0.0, 0.1667, 0.4879], ["Si", 0.1667, 0.5, 0.4499], ["Si", 0.3333, 0.8333, 0.4499], ["Si", 0.1667, 1.0, 0.4499], ["Si", 0.3333, 0.3333, 0.4499], ["Si", 0.5, 0.6667, 0.4499], ["Si", 0.5, 0.1667, 0.4499], ["Si", 0.6667, 0.5, 0.4499], ["Si", 0.8333, 0.8333, 0.4499], ["Si", 0.6667, 1.0, 0.4499], ["Si", 0.8333, 0.3333, 0.4499], ["Si", 0.0, 0.6667, 0.4499], ["Si", 0.0, 0.1667, 0.4499], ["C", 0.1667, 0.6667, 0.4372], ["C", 0.3333, 0.0, 0.4372], ["C", 0.1667, 0.1667, 0.4372], ["C", 0.3333, 0.5, 0.4372], ["C", 0.5, 0.8333, 0.4372], ["C", 0.5, 0.3333, 0.4372], ["C", 0.6667, 0.6667, 0.4372], ["C", 0.8333, 0.0, 0.4372], ["C", 0.6667, 0.1667, 0.4372], ["C", 0.8333, 0.5, 0.4372], ["C", 0.0, 0.8333, 0.4372], ["C", 0.0, 0.3333, 0.4372], ["Si", 0.1667, 0.6667, 0.3992], ["Si", 0.3333, 0.0, 0.3992], ["Si", 0.1667, 0.1667, 0.3992], ["Si", 0.3333, 0.5, 0.3992], ["Si", 0.5, 0.8333, 0.3992], ["Si", 0.5, 0.3333, 0.3992], ["Si", 0.6667, 0.6667, 0.3992], ["Si", 0.8333, 0.0, 0.3992], ["Si", 0.6667, 0.1667, 0.3992], ["Si", 0.8333, 0.5, 0.3992], ["Si", 0.0, 0.8333, 0.3992], ["Si", 0.0, 0.3333, 0.3992], ["C", 1.0, 0.5, 0.3867], ["C", 0.1667, 0.8333, 0.3867], ["C", 0.0, 0.0, 0.3867], ["C", 0.1667, 0.3333, 0.3867], ["C", 0.3333, 0.6667, 0.3867], ["C", 0.3333, 0.1667, 0.3867], ["C", 0.5, 0.5, 0.3867], ["C", 0.6667, 0.8333, 0.3867], ["C", 0.5, 1.0, 0.3867], ["C", 0.6667, 0.3333, 0.3867], ["C", 0.8333, 0.6667, 0.3867], ["C", 0.8333, 0.1667, 0.3867], ["Si", 1.0, 0.5, 0.3486], ["Si", 0.1667, 0.8333, 0.3486], ["Si", 0.0, 0.0, 0.3486], ["Si", 0.1667, 0.3333, 0.3486], ["Si", 0.3333, 0.6667, 0.3486], ["Si", 0.3333, 0.1667, 0.3486], ["Si", 0.5, 0.5, 0.3486], ["Si", 0.6667, 0.8333, 0.3486], ["Si", 0.5, 1.0, 0.3486], ["Si", 0.6667, 0.3333, 0.3486], ["Si", 0.8333, 0.6667, 0.3486], ["Si", 0.8333, 0.1667, 0.3486], ["C", 0.1667, 0.6667, 0.3359], ["C", 0.3333, 0.0, 0.3359], ["C", 0.1667, 0.1667, 0.3359], ["C", 0.3333, 0.5, 0.3359], ["C", 0.5, 0.8333, 0.3359], ["C", 0.5, 0.3333, 0.3359], ["C", 0.6667, 0.6667, 0.3359], ["C", 0.8333, 0.0, 0.3359], ["C", 0.6667, 0.1667, 0.3359], ["C", 0.8333, 0.5, 0.3359], ["C", 0.0, 0.8333, 0.3359], ["C", 0.0, 0.3333, 0.3359], ["H", 0.1667, 0.6667, 0.3144], ["H", 0.3333, 0.0, 0.3144], ["H", 0.1667, 0.1667, 0.3144], ["H", 0.3333, 0.5, 0.3144], ["H", 0.5, 0.8333, 0.3144], ["H", 0.5, 0.3333, 0.3144], ["H", 0.6667, 0.6667, 0.3144], ["H", 0.8333, 0.0, 0.3144], ["H", 0.6667, 0.1667, 0.3144], ["H", 0.8333, 0.5, 0.3144], ["H", 0.0, 0.8333, 0.3144], ["H", 0.0, 0.3333, 0.3144], ["Si", 0.999, 0.5021, 0.9983], ["Si", 0.1693, 0.8348, 0.9991], ["Si", 0.0002, 0.9948, 0.9981], ["Si", 0.164, 0.3317, 0.9981], ["Si", 0.3361, 0.6717, 0.0022], ["Si", 0.3325, 0.1671, 0.0089], ["Si", 0.4962, 0.5028, 0.9976], ["Si", 0.6681, 0.8355, 0.0005], ["Si", 0.5046, 0.0031, 0.0014], ["Si", 0.6614, 0.3297, 0.9998], ["Si", 0.8288, 0.6625, 0.9971], ["Si", 0.8331, 0.1711, 0.9982], ["C", 0.1669, 0.6681, 0.0125], ["C", 0.3358, 0.001, 0.0132], ["C", 0.1637, 0.165, 0.0123], ["C", 0.3306, 0.4998, 0.0118], ["C", 0.503, 0.8366, 0.0142], ["C", 0.4982, 0.3371, 0.0129], ["C", 0.665, 0.6665, 0.0113], ["C", 0.8361, 0.0026, 0.0112], ["C", 0.6676, 0.1679, 0.013], ["C", 0.83, 0.4982, 0.0116], ["C", 0.9988, 0.8298, 0.0114], ["C", 0.0004, 0.3349, 0.0116], ["Si", 0.1655, 0.6661, 0.0503], ["Si", 0.3337, 0.9992, 0.0517], ["Si", 0.1649, 0.1663, 0.0512], ["Si", 0.3325, 0.4999, 0.0501], ["Si", 0.5013, 0.8341, 0.0513], ["Si", 0.5006, 0.3352, 0.0514], ["Si", 0.6663, 0.6666, 0.0498], ["Si", 0.8338, 0.0002, 0.0498], ["Si", 0.6679, 0.167, 0.0506], ["Si", 0.8332, 0.4997, 0.0497], ["Si", 0.9987, 0.8315, 0.0497], ["Si", 0.0001, 0.3341, 0.0497], ["C", 0.1667, 0.5, 0.0632], ["C", 0.3333, 0.8333, 0.0632], ["C", 0.1667, 1.0, 0.0632], ["C", 0.3333, 0.3333, 0.0632], ["C", 0.5, 0.6667, 0.0632], ["C", 0.5, 0.1667, 0.0632], ["C", 0.6667, 0.5, 0.0632], ["C", 0.8333, 0.8333, 0.0632], ["C", 0.6667, 1.0, 0.0632], ["C", 0.8333, 0.3333, 0.0632], ["C", 0.0, 0.6667, 0.0632], ["C", 0.0, 0.1667, 0.0632], ["Si", 0.1667, 0.5, 0.1013], ["Si", 0.3333, 0.8333, 0.1013], ["Si", 0.1667, 1.0, 0.1013], ["Si", 0.3333, 0.3333, 0.1013], ["Si", 0.5, 0.6667, 0.1013], ["Si", 0.5, 0.1667, 0.1013], ["Si", 0.6667, 0.5, 0.1013], ["Si", 0.8333, 0.8333, 0.1013], ["Si", 0.6667, 1.0, 0.1013], ["Si", 0.8333, 0.3333, 0.1013], ["Si", 0.0, 0.6667, 0.1013], ["Si", 0.0, 0.1667, 0.1013], ["C", 0.1667, 0.6667, 0.114], ["C", 0.3333, 0.0, 0.114], ["C", 0.1667, 0.1667, 0.114], ["C", 0.3333, 0.5, 0.114], ["C", 0.5, 0.8333, 0.114], ["C", 0.5, 0.3333, 0.114], ["C", 0.6667, 0.6667, 0.114], ["C", 0.8333, 0.0, 0.114], ["C", 0.6667, 0.1667, 0.114], ["C", 0.8333, 0.5, 0.114], ["C", 0.0, 0.8333, 0.114], ["C", 0.0, 0.3333, 0.114], ["Si", 0.1667, 0.6667, 0.1519], ["Si", 0.3333, 0.0, 0.1519], ["Si", 0.1667, 0.1667, 0.1519], ["Si", 0.3333, 0.5, 0.1519], ["Si", 0.5, 0.8333, 0.1519], ["Si", 0.5, 0.3333, 0.1519], ["Si", 0.6667, 0.6667, 0.1519], ["Si", 0.8333, 0.0, 0.1519], ["Si", 0.6667, 0.1667, 0.1519], ["Si", 0.8333, 0.5, 0.1519], ["Si", 0.0, 0.8333, 0.1519], ["Si", 0.0, 0.3333, 0.1519], ["C", 1.0, 0.5, 0.1645], ["C", 0.1667, 0.8333, 0.1645], ["C", 0.0, 0.0, 0.1645], ["C", 0.1667, 0.3333, 0.1645], ["C", 0.3333, 0.6667, 0.1645], ["C", 0.3333, 0.1667, 0.1645], ["C", 0.5, 0.5, 0.1645], ["C", 0.6667, 0.8333, 0.1645], ["C", 0.5, 1.0, 0.1645], ["C", 0.6667, 0.3333, 0.1645], ["C", 0.8333, 0.6667, 0.1645], ["C", 0.8333, 0.1667, 0.1645], ["Si", 1.0, 0.5, 0.2026], ["Si", 0.1667, 0.8333, 0.2026], ["Si", 0.0, 0.0, 0.2026], ["Si", 0.1667, 0.3333, 0.2026], ["Si", 0.3333, 0.6667, 0.2026], ["Si", 0.3333, 0.1667, 0.2026], ["Si", 0.5, 0.5, 0.2026], ["Si", 0.6667, 0.8333, 0.2026], ["Si", 0.5, 1.0, 0.2026], ["Si", 0.6667, 0.3333, 0.2026], ["Si", 0.8333, 0.6667, 0.2026], ["Si", 0.8333, 0.1667, 0.2026], ["C", 0.1667, 0.6667, 0.2152], ["C", 0.3333, 0.0, 0.2152], ["C", 0.1667, 0.1667, 0.2152], ["C", 0.3333, 0.5, 0.2152], ["C", 0.5, 0.8333, 0.2152], ["C", 0.5, 0.3333, 0.2152], ["C", 0.6667, 0.6667, 0.2152], ["C", 0.8333, 0.0, 0.2152], ["C", 0.6667, 0.1667, 0.2152], ["C", 0.8333, 0.5, 0.2152], ["C", 0.0, 0.8333, 0.2152], ["C", 0.0, 0.3333, 0.2152], ["H", 0.1667, 0.6667, 0.2368], ["H", 0.3333, 0.0, 0.2368], ["H", 0.1667, 0.1667, 0.2368], ["H", 0.3333, 0.5, 0.2368], ["H", 0.5, 0.8333, 0.2368], ["H", 0.5, 0.3333, 0.2368], ["H", 0.6667, 0.6667, 0.2368], ["H", 0.8333, 0.0, 0.2368], ["H", 0.6667, 0.1667, 0.2368], ["H", 0.8333, 0.5, 0.2368], ["H", 0.0, 0.8333, 0.2368], ["H", 0.0, 0.3333, 0.2368], ["O", 0.9003, 0.7262, 0.7668], ["O", 0.8198, 0.6572, 0.9645], ["Ba", 0.5085, 0.0121, 0.8156], ["Ba", 0.6706, 0.8159, 0.7655], ["Ba", 0.2366, 0.0597, 0.6919], ["O", 0.6257, 0.3075, 0.9682], ["O", 0.0793, 0.7798, 0.685], ["Ba", 0.8174, 0.324, 0.7715], ["O", 0.1854, 0.8301, 0.584], ["O", 0.4834, 0.4917, 0.9651], ["O", 0.1477, 0.5394, 0.862], ["O", 0.5745, 0.3803, 0.9089], ["O", 0.8282, 0.2562, 0.6662], ["O", 0.4289, 0.0546, 0.6629], ["O", 0.8113, 0.5811, 0.6704], ["O", 0.1027, 0.2281, 0.7014], ["Ba", 0.6788, 0.9991, 0.6193], ["O", 0.1611, 0.3139, 0.9655], ["O", 0.3536, 0.5452, 0.8927], ["O", 0.6028, 0.9295, 0.7196], ["Ba", 0.7918, 0.3725, 0.9313], ["O", 0.6466, 0.9475, 0.8557], ["O", 0.3533, 0.0289, 0.8574], ["Ba", 0.0148, 0.4951, 0.6907], ["O", 0.6197, 0.2699, 0.8047], ["O", 0.1974, 0.3473, 0.7508], ["O", 0.7482, 0.8658, 0.8155], ["Si", 0.6496, 0.8087, 0.8429], ["O", 0.031, 0.2729, 0.7943], ["O", 0.5335, 0.4962, 0.8163], ["Ba", 0.4708, 0.3376, 0.7697], ["Si", 0.2218, 0.4427, 0.873], ["Si", 0.1945, 0.9227, 0.8445], ["Ba", 0.8845, 0.4051, 0.618], ["Si", 0.8126, 0.6334, 0.7404], ["Ba", 0.2378, 0.3883, 0.651], ["Ba", 0.3965, 0.2471, 0.9438], ["O", 0.0739, 0.9714, 0.8446], ["O", 0.0031, 0.5126, 0.9659], ["O", 0.8767, 0.5104, 0.8572], ["O", 0.3132, 0.4972, 0.7943], ["O", 0.8515, 0.749, 0.7142], ["O", 0.8408, 0.1799, 0.5857], ["Si", 0.5158, 0.9956, 0.7371], ["Si", 0.5063, 0.8464, 0.956], ["O", 0.8962, 0.8642, 0.666], ["O", 0.282, 0.508, 0.7041], ["Ba", 0.3943, 0.8139, 0.8788], ["O", 0.2122, 0.8726, 0.8144], ["O", 0.3657, 0.7016, 0.9693], ["O", 0.6978, 0.7213, 0.8627], ["Ba", 0.9519, 0.1219, 0.9334], ["Si", 0.4046, 0.5273, 0.8223], ["Ba", 0.6431, 0.6202, 0.6209], ["Ba", 0.6074, 0.6286, 0.9182], ["O", 0.374, 0.3214, 0.7178], ["O", 0.0144, 0.0146, 0.5836], ["O", 0.2977, 0.1577, 0.5819], ["Si", 0.1556, 0.409, 0.7779], ["O", 0.3513, 0.9378, 0.7256], ["Si", 0.1569, 0.1611, 0.5949], ["O", 0.1197, 0.7685, 0.8638], ["O", 0.666, 0.3381, 0.5861], ["O", 0.6399, 0.5766, 0.7451], ["Ba", 0.6231, 0.2925, 0.6887], ["O", 0.0542, 0.5175, 0.5825], ["O", 0.4722, 0.697, 0.8327], ["O", 0.6502, 0.8417, 0.9669], ["O", 0.6521, 0.8205, 0.5855], ["O", 0.5057, 0.9881, 0.9681], ["Ba", 0.0398, 0.8338, 0.6209], ["O", 0.1012, 0.5188, 0.7692], ["O", 0.167, 0.1448, 0.6266], ["O", 0.1978, 0.8547, 0.9672], ["Ba", 0.3117, 0.6893, 0.604], ["O", 0.1513, 0.5812, 0.6447], ["Ba", 0.5588, 0.5985, 0.6915], ["Ba", 0.3614, 0.8033, 0.6786], ["O", 0.0278, 0.5851, 0.9044], ["O", 0.8276, 0.1797, 0.9657], ["Ba", 0.8357, 0.051, 0.6893], ["Ba", 0.0229, 0.788, 0.9345], ["Si", 0.9121, 0.7422, 0.683], ["O", 0.2896, 0.4131, 0.845], ["O", 0.1604, 0.3074, 0.5841], ["Ba", 0.9752, 0.136, 0.8389], ["O", 0.501, 0.9284, 0.7677], ["O", 0.4786, 0.3977, 0.6561], ["O", 0.0123, 0.9946, 0.9655], ["O", 0.8456, 0.507, 0.7319], ["Ba", 0.8745, 0.7065, 0.8231], ["Ba", 0.1999, 0.5242, 0.9355], ["Ba", 0.4644, 0.2032, 0.6208], ["O", 0.4953, 0.991, 0.586], ["Ba", 0.1791, 0.7788, 0.7652], ["O", 0.8485, 0.6727, 0.5865], ["Ba", 0.5776, 0.3525, 0.8548], ["Si", 0.2396, 0.3536, 0.7185], ["O", 0.4708, 0.4907, 0.5852], ["Si", 0.0312, 0.5922, 0.8717], ["O", 0.0992, 0.2946, 0.8867], ["O", 0.4966, 0.8277, 0.9244], ["O", 0.515, 0.7417, 0.6479], ["O", 0.6052, 0.173, 0.7373]]}, "definitions": "The barrier for holes is the channel's valence edge less the insulator's, and that for electrons is the insulator's conduction edge less the channel's. By our own rule, the glass's valence edge passes over one filled level for every 20 anions, which in oxides usually puts it 0.2 to 0.7 eV under the highest, and with nitrogen can put it further. Its conduction edge passes over up to as many empty levels that are spread over fewer than ten atoms.", "run_times": ["r²SCAN and HSE06 on the channel's crystal (8 atoms): 8 s on 16 vCPUs (Intel Xeon).", "melt, quench and vibrations of the glass with PET-MAD, 6 runs (99 atoms): 3,023 to 3,166 s each on 4 vCPUs (AMD EPYC).", "r²SCAN relaxation of the glass in the DFT code, 6 runs (99 atoms): 298 to 809 s each on 16 vCPUs (AMD EPYC, Intel Xeon).", "levels of the glass in the DFT code, once with HSE06 and twice with dielectric-dependent PBE0, 6 runs (99 atoms): 233 to 550 s each on 16 vCPUs (AMD EPYC, Intel Xeon).", "melt and quench of the insulator on the channel with PET-MAD, 10 runs (272 atoms): 1,048 to 2,804 s each on 16 vCPUs (AMD EPYC, Intel Xeon).", "r²SCAN relaxation of the stack in the DFT code, 10 runs (368 atoms): 197 to 683 s each on 16 vCPUs (AMD EPYC, Intel Xeon)."]}